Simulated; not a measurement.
{"formula": "TaNi4Cu", "space_group": "F-43m", "property": "electric field gradients and quadrupole couplings", "method": {"name": "r²SCAN", "program": "our DFT code", "known_error": "In our tests on 74 crystals, 83 quadrupole couplings of various elements lay typically 10% from the measured ones, and within 25% four times in five, though small ones can be far off."}, "notes": ["The gradients are for atoms at rest. Vzz is the tensor's principal value of largest size. A coupling is the size of eQVzz/h, for the isotope's tabulated quadrupole moment Q (Stone, IAEA, INDC(NDS)-0833, 2021).", "Spin–orbit coupling is left out, which can move the gradients at and beside Ta. In our tests it moved some heavy elements' by next to nothing, and Bi's in Bi₂Se₃ by over half.", "The gradient at Ni is less sure than the known error says. In our repeats of gradients over 0.3 × 10²¹ V/m² that passed our other checks, our DFT code's and VASP's sizes differed by over a quarter at 17 of 48 sites of Ni and 12 of 44 of Ir, against 4% of all others."], "values": {"sites": {"Ta": {"Vzz_1e21_V_per_m2": 0.0}, "Ni": {"Vzz_1e21_V_per_m2": -3.91, "asymmetry": 0.0, "Vzz_axis": "along ⟨111⟩", "isotope": "61Ni", "quadrupole_coupling_size_MHz": 15.3, "highest_NQR_line_MHz": 7.65}, "Cu": {"Vzz_1e21_V_per_m2": 0.0}}}, "structure": {"cell": {"a": 6.553}, "sites": [["Ta", "4a", 0, 0, 0], ["Ni", "16e", 0.6245, 0.6245, 0.6245], ["Cu", "4c", 0.25, 0.25, 0.25]], "relaxed_in": "r²SCAN", "starting_structure": "a calculated one from the Alexandria database"}, "ground_state": {"method": "r²SCAN", "program": "our DFT code", "energy_above_hull_meV_per_atom": 40, "magnetic_order": "none"}, "notes_on_the_results": {"notes": ["Among the atoms of Ni, Vzz lies along 4 different directions.", "By Löwdin's projections, Ni's d orbitals hold 8.85 electrons, and dxy + dx²−y² − (dxz + dyz)/2 − dz² is +0.03, with z along the axis of Vzz. These counts move charge from anions to cations, so they compare only between sites with like neighbours, and to about 0.03 electron. A positive imbalance makes Vzz more positive, but uneven p orbitals, which aren't counted, often outweigh it."]}, "run_times": {"this_property": ["Our DFT code, r²SCAN single point with electric field gradients, 2 runs (6 atoms): 21 s (14×14×14 k-mesh) and 37 s (18×18×18 k-mesh) on 4 vCPUs (AMD EPYC).", "Our DFT code, r²SCAN single point (6 atoms, 11×11×11 k-mesh): 14 s on 4 vCPUs (AMD EPYC).", "Together these used 4.8 vCPU-minutes."]}}